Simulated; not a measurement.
{"formula": "VWMo2", "space_group": "Fm-3m", "property": "optical response and colour of a metal", "method": {"name": "r²SCAN", "program": "dft", "known_error": "In our tests on 21 metals, its reflectance near 633 nm missed the measured one by 4 percentage points in the median, but by 19 to 28 in copper, TiN and AuAl₂, and in an earlier test by 38 in VN."}, "notes": ["The spectrum is that of independent particles, without local fields or spin–orbit coupling. The free electrons' damping isn't calculated, but taken as 0.1 eV. The transitions between bands are smeared by 0.1 eV, and their lifetimes, which would smooth peaks and dips, are left out.", "A reflectance is a flat surface's at normal incidence, and the colour is that of its mirror reflection in daylight. They and ε are means over polarisations. The film is free-standing and has that mean ε, and the sunlight is AM1.5G. The sphere is far smaller than the wavelength, and a value for a range is a mean over photon energy. The dip is the lowest clear local minimum from 390 to 750 nm, and its place is only rough.", "The lowest plasmon is taken as the first energy at which ε₁ rises through zero with an ε₂ under 2, or under 5 if that zero is sharp. The strongest peak of energy loss can lie far higher. Over 8 eV ε₁ often grazes zero, so the plasmon can be many eV wide, and another zero could have counted. Its energy hasn't been tested against measurement."], "values": {"unscreened_plasma_energy_of_free_electrons_eV": 7.45, "lowest_plasmon_eV": 10.86, "interband_onset_eV": null, "reflectance_percent": {"450 nm": 55, "550 nm": 57, "633 nm": 59, "650 nm": 59}, "permittivity_at_633_nm": {"ε1": -1.1, "ε2": 26}, "dip_in_reflectance": {"wavelength_nm": 390, "reflectance_percent": 52}, "interband_ε2": {"0.5 eV": 27, "0.75 eV": 26, "1 eV": 37, "1.25 eV": 36, "1.5 eV": 33, "2 eV": 26, "3 eV": 21, "5 eV": 20}, "plasmonic_quality_−ε1/ε2_at_633_nm": 0.04, "colour_CIELAB": {"L*": 80, "a*": 1, "b*": 2, "C*": 2}, "sunlight_absorbed_by_an_opaque_piece_percent": 35, "daylight_through_a_10_nm_film_percent": 17, "absorption_of_a_small_sphere_in_water_um2_per_um3": {"400 to 700 nm": 11, "700 to 1350 nm": 3.9}, "mean_interband_ε2_from_800_to_2500_nm": 32}, "structure": {"cell": {"a": 6.227}, "sites": [["V", "4a", 0, 0, 0], ["W", "4b", 0.5, 0.5, 0.5], ["Mo", "8c", 0.25, 0.25, 0.25]], "relaxed_in": "r²SCAN", "starting_structure": "a calculated one from the Open Quantum Materials Database"}, "ground_state": {"method": "r²SCAN", "program": "dft", "energy_above_hull_meV_per_atom": 0, "magnetic_order": "none"}, "notes_on_the_results": {"notes": ["The mean ε₁ first rises through zero at 2.08 eV, but with an ε₂ of 26 that is too damped to count as a plasmon. The lowest zero that is sharp, or has little loss, is the plasmon at 10.86 eV.", "Up to 8 eV, the mean ε₂ of the transitions between bands has local peaks of 38 at 1.1 eV and 27 at 4.6 eV. It is already over 1 at 0.3 eV, the lowest energy that is looked at, so no onset is given. A clear window, in which it stays under 1 just above the plasmon, is looked for only where the plasmon lies under 5 eV.", "The absorption of a small sphere of it in water has no strong, clear peak between 0.5 and 5 eV, but rises to 21 μm² per μm³ by 5 eV. The sphere's plasmon needs ε₁ near −3.5 and a small ε₂."]}, "run_times": {"this_property": ["r²SCAN single point with independent-particle optics (4 atoms, 1,024 k-points, 68 bands, k·p interpolation between the k-points): 28 s on 4 vCPUs (AMD EPYC)."]}}